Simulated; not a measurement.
{"step": "CHNH2* → CHNH* + H*", "face": "Cu(111)", "about": "Part of a network of reactions for the thermal atomic layer deposition of Cu on itself. The slab was cut from the crystal at rev-vdW-DF2's lattice (a = 3.608 Å), and is 6.2 Å thick, with its lowest 50% of atoms held. In rev-vdW-DF2's tests of this slab with Cl, CO and an adatom, a finer k-mesh than the energies' moved an energy of adsorption by up to 0.02 eV (1.4%), a wider cell (where the site was the same) by 0.03 eV (2.2%), and more held layers by 0.04 eV (3.0%), where the percentages are of those energies' mean size.", "method": "Plane-wave PAW DFT in our DFT code. rev-vdW-DF2 made the structures and vibrations, from starts that learned potentials proposed, and r²SCAN+rVV10, optB88-vdW and RPBE are single points on those structures. optB88-vdW is close kin to rev-vdW-DF2, so their agreement shows little, and RPBE has no dispersion, so it binds large fragments too weakly. A star marks what is adsorbed. Each fragment is alone in its cell on a clean face, where a film that grows is crowded and rough. Energies are electronic, with no zero-point energy unless they say so. The slab is Cu64, with its lowest 32 atoms held, in a cell of 0.90 nm² by 22.5 Å, with a dipole correction. Its k-mesh is 2×2 shifted for structures and 4×4 shifted for energies, which are extrapolated from a Gaussian smearing of 0.2 eV. Each energy had a search for lower electronic states. rev-vdW-DF2's also tested for a magnet, and the other methods have spin only where it found one. Wavenumbers are with the slab held still, so by the reduced mass the stretch of a bond to one of its atoms is too low, by up to about half where that atom is much the lighter. Reactants and products are each at their lowest found, and apart, from runs that aren't among those timed here. Atoms count as bonded within 1.22 times the sum of their covalent radii plus 0.1 Å, and hollows of different stacking aren't told apart.", "search": "The learned potential PET-MAD began 18 scans and 40 guesses with the bonds half made, and refined the lowest, which it also tried at 24 other places. Another learned potential climbed from 32 copies of the lowest tops. DFT tried 3 of the lowest paths, and a lower one may exist. Moves between sites and conformers are taken to be faster than the step. One calculator jumped between all these structures, which is the likely cause of any warning on its trajectory's energy.", "known_errors": ["Against 15 barriers of small molecules on Ru, Rh, Ir and NiAl, derived from measurements (three are those of functionals that match molecular beams, one of them RPBE), the mean absolute error was 0.41 eV (46% of the mean size) in rev-vdW-DF2, 0.50 (55%) in r²SCAN+rVV10, 0.35 (39%) in optB88-vdW and 0.16 (18%) in RPBE. On average rev-vdW-DF2 put the 7 from the gas 0.56 eV (77%) too low, the 5 splittings on the surface 0.29 eV (31%) too low and the 3 recombinations 0.28 eV (22%) too high. In rev-vdW-DF2, 29 differences between them of over 0.2 eV (0.87 on average) were 58% off, and 86% had the right sign. So rev-vdW-DF2 missed our pass mark (0.2 eV and 25%, with differences under 50% off and 85% right in sign). RPBE met it. Trends between faces are barely tested. No measured case had a halogen, a precursor or a large ligand, or was on Mo or a silicide.", "A random 162 steps were searched again on PET-MAD alone, about three times as hard and from another seed. In rev-vdW-DF2 its top was over 0.1 eV lower (about 14% of a typical barrier) in 24, and that much higher in 11. Only 10 of the lower ones were converged saddles that lead to the products, and those were at most 0.5 eV lower.", "As a test of the program alone, VASP made r²SCAN+rVV10 single points on the same structures for 1099 steps of smaller fragments without spin. Its barriers differed from our DFT code's by a mean 0.004 eV (0.6% of their mean size), and by at most 0.03."], "outcome": "The top is a saddle that was converged on DFT's forces, with a negative curvature along its mode. DFT relaxations from its two sides gave the structures before and after it. Those could stop at 0.05 eV/Å, so either may be a shelf and no true minimum.", "top_above_the_reactants_eV": {"rev-vdW-DF2": 1.12, "r²SCAN+rVV10": 1.12, "optB88-vdW": 1.13, "RPBE": 1.15, "range": "0.03 eV, 3% of their mean size (0.01 eV without RPBE)"}, "reaction_energy_eV": {"rev-vdW-DF2": 0.1, "r²SCAN+rVV10": -0.12, "optB88-vdW": 0.12, "RPBE": 0.28, "range": "0.40 eV, 258% of their mean size (0.24 eV without RPBE)", "signs": "differ"}, "rates": {"about": "By transition-state theory, at kT/h over the highest in free energy of the top and the two sides, with no tunnelling, diffusion or count of equivalent paths. Where two fragments meet, a constant is per site, and is to be multiplied by both coverages. The adsorbate's atoms vibrate harmonically on a rigid slab, with imaginary modes and those under 50 cm⁻¹ raised to that, which understates the entropy of what is loosely bound.", "°C": [200, 300, 400], "forward": {"rev-vdW-DF2_zero_point_change_to_the_top_eV": -0.23, "rev-vdW-DF2_prefactor_over_the_top_at_300_°C_per_s": "6.2e+12", "log10_rate_constant_per_s": {"rev-vdW-DF2": [3.3, 5.0, 6.2], "r²SCAN+rVV10": [3.3, 5.0, 6.2], "optB88-vdW": [3.2, 4.9, 6.2], "RPBE": [2.9, 4.7, 6.0], "range": [0.4, 0.3, 0.2], "range_without_RPBE": [0.1, 0.1, 0.0]}}, "backward": {"rev-vdW-DF2_zero_point_change_to_the_top_eV": -0.09, "rev-vdW-DF2_prefactor_over_the_top_at_300_°C_per_s": "2.5e+13", "log10_rate_constant_per_s": {"rev-vdW-DF2": [3.5, 5.3, 6.5], "r²SCAN+rVV10": [1.1, 3.3, 4.9], "optB88-vdW": [3.6, 5.4, 6.6], "RPBE": [4.9, 6.5, 7.6], "range": [3.8, 3.2, 2.7], "range_without_RPBE": [2.5, 2.1, 1.7]}}}, "in_rev-vdW-DF2": {"apart": {"CHNH2*": "C to 2 Cu", "CHNH*": "C to 2 Cu; N to 1 Cu", "H*": "H to 3 Cu"}, "along_the_path": {"before": {"eV_against_the_top_on_the_structures_mesh": -1.1, "parting_N3–H4_Å": 1.03, "bonded": "C to 1 Cu"}, "top": {"eV_against_the_top_on_the_structures_mesh": 0.0, "parting_N3–H4_Å": 1.63, "bonded": "C to 1 Cu; H to 1 Cu"}, "after": {"eV_against_the_top_on_the_structures_mesh": -0.91, "parting_N3–H4_Å": 2.84, "bonded": "C to 2 Cu; N to 2 Cu; H to 3 Cu"}}, "at_the_top": {"bonds_to_the_slab_Å": {"C1–Cu(s)": [1.95], "H4–Cu(s)": [1.86]}, "own_bonds_Å": {"C1–H2": 1.11, "C1–N3": 1.28, "N3–H5": 1.03}, "bader_charge_e": -0.28, "bader_charges_e": {"C1": 0.46, "H2": 0.04, "N3": -1.12, "H4": -0.02, "H5": 0.36}, "work_function_eV": {"clean": 5.02, "with_it": 4.25}, "d_band_centre_of_the_bonded_atoms_when_clean_eV": -2.44, "largest_move_of_a_slab_atom_Å": 0.13, "wavenumbers_cm-1": "1007i 60 124 152 290 422 485 645 873 970 1031 1245 1478 2884 3275", "structure_Å": "C1 0.00 0.00 2.00; H2 0.03 0.79 2.77; N3 -0.02 -1.22 2.39; H4 -0.05 -2.28 1.15; H5 0.00 -1.43 3.40; Cu(s) -0.03 0.57 0.13; Cu(s) -1.35 -1.68 -0.02"}}, "run_times": ["a search for a fragment's poses with the learned potential PET-MAD (69 atoms): 125 s on 16 vCPUs (AMD EPYC).", "a search for a step's saddles with the learned potential PET-MAD (69 atoms): 368 s on 16 vCPUs (AMD EPYC).", "rev-vdW-DF2 search for a saddle and its ends in our DFT code, with the learned potential PET-MAD choosing the steps, 2 runs (69 atoms): 583 to 703 s each on 16 vCPUs (AMD EPYC, Intel Xeon).", "rev-vdW-DF2 relaxation of a slab in our DFT code (64 atoms): 33 s on 16 vCPUs (AMD EPYC).", "rev-vdW-DF2 single point on a slab in our DFT code, with a search for lower electronic states, 3 runs (64 to 69 atoms): 61 to 415 s each on 16 vCPUs (AMD EPYC, Intel Xeon).", "r²SCAN+rVV10 single point on a slab in our DFT code, with a search for lower electronic states, 2 runs (64 to 69 atoms): 156 to 221 s each on 16 vCPUs (AMD EPYC, Intel Xeon).", "optB88-vdW single point on a slab in our DFT code, with a search for lower electronic states, 2 runs (64 to 69 atoms): 51 s each on 16 vCPUs (AMD EPYC).", "RPBE single point on a slab in our DFT code, with a search for lower electronic states, 2 runs (64 to 69 atoms): 42 to 58 s each on 16 vCPUs (AMD EPYC).", "searches for saddles and their ends with a learned potential, and not DFT (69 atoms): 7 s on one shared H100.", "rev-vdW-DF2 force constants of an adsorbate by finite differences in our DFT code (69 atoms): 671 s on 16 vCPUs (AMD EPYC)."]}